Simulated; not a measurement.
{"material": "amorphous Ga₇₈Al₁₅In₇ oxide", "family": "amorphous oxide semiconductors", "design": {"base": "Ga", "second": "In", "second_percent": 7, "third": "Al", "third_percent": 15, "fourth": null, "fourth_percent": 0}, "nominal_atomic_percent": {"Al": 6.0, "Ga": 31.2, "In": 2.8, "O": 60.0}, "method": "One cell of this glass, which learned potentials quenched from the melt and DFT then relaxed. One cell's values scatter about the glass's. Springs kept the hot anions from pairing. So fast a quench leaves more disorder than a real glass has, and the composition may really crystallise or unmix. VASP then calculated the cells in r²SCAN+rVV10 at one k-point, without spin. A cell counts as relaxed if no force is over 0.15 eV/Å. A learned potential proposes how the ions follow a strain or a field, and directions in which it slides are pinned. That can leave one cell's modulus a fifth too high. The moduli are Voigt's averages, an upper bound. Neighbours are counted within 1.32 times the cation's usual distance to its three nearest anions, and their means are over the cations. The mean bond length averages each kind of bond's median. The formation energy is from the elements' crystals and molecules, whose runs had their own cutoff and k-meshes, with no correction. The electrons' responses are plain r²SCAN's. The spectrum is of independent electrons on a finer mesh, with the empty bands raised by HSE06's shift. Tauc's line is fitted where α is 30,000 to 200,000 per cm, and no gap is given where it ends well below the cells' lowest transitions. The index is at 633 nm, from ε∞ in a finite field, with that spectrum's dispersion.", "check_against_measurements": {"summary": "Against measurements on dense films and bulk glasses of oxides and oxynitrides, this method's mean error, and its root-mean-square error in a change, were: density 1% low and 5% (45 cases); Young's modulus 18% low and 21% (29 cases); index 1% high and 3% (34 cases); dielectric constant κ 3% low and 37% (76 cases); Tauc gap 13% low and 23% (31 cases, and 1 with no value). Over amorphous materials of all sorts, they were 1% high and 2% for 50 bond lengths, and 1% high and 13% for 53 coordination numbers. No formation energy or thermal conductivity was compared.", "properties": {"density": {"bar": "met", "least_change_taken_as_resolved": "12%"}, "Young's modulus": {"bar": "missed, with an error in a change of 21% (23% among films), against a bar of 11% and 64% for predicting no change", "least_change_taken_as_resolved": "26%"}, "refractive index": {"bar": "missed, with an error in a change of 4.1% among films, against a bar of 3.5% and 19% for predicting no change", "least_change_taken_as_resolved": "7%"}, "dielectric constant κ": {"bar": "missed, with an error in a change of 37% (45% among films), against a bar of 15% and 90% for predicting no change", "least_change_taken_as_resolved": "57%"}, "mean bond length": {"bar": "missed, with an error in a change of 2.7% among films, against a bar of 2% and 22% for predicting no change", "least_change_taken_as_resolved": "4%"}, "mean coordination number": {"bar": "missed, with an error in a change of 13% (15% among films), against a bar of 10% and 69% for predicting no change", "least_change_taken_as_resolved": "17%"}}}, "atoms_in_the_cell": {"Al": 6, "Ga": 31, "In": 3, "O": 60}, "density_g_per_cm3": 5.217, "youngs_modulus_gpa": 134.593, "mean_coordination": 4.625, "mean_bond_length_angstrom": 1.906, "formation_energy_ev_per_atom": -2.172, "bulk_modulus_gpa": 123.193, "shear_modulus_gpa": 51.063, "failures": [], "structure_from_the_learned_potential": {"cubic_cell_side_angstrom": 10.507, "positions_angstrom": {"Al": [[0.577, 6.172, 4.364], [8.693, 6.42, 6.307], [8.728, 0.488, 3.362], [2.344, 6.934, 6.352], [0.467, 1.185, 8.748], [5.522, 2.444, 8.371]], "Ga": [[1.216, 3.837, 9.934], [9.791, 9.429, 1.167], [1.383, 8.758, 3.473], [4.267, 9.57, 2.652], [4.247, 7.422, 10.087], [3.875, 2.154, 3.124], [8.289, 7.73, 3.733], [1.757, 0.8, 1.132], [4.704, 0.092, 10.202], [5.247, 7.869, 4.871], [6.546, 1.9, 1.624], [3.406, 1.793, 6.365], [6.108, 0.55, 4.756], [1.083, 1.557, 4.264], [3.542, 5.214, 3.724], [7.834, 0.061, 9.588], [9.313, 2.3, 0.474], [9.148, 3.415, 4.682], [5.816, 6.728, 2.343], [4.406, 4.176, 0.631], [8.427, 3.89, 7.792], [7.415, 8.837, 6.838], [1.758, 8.806, 9.558], [8.89, 0.925, 6.675], [0.82, 3.968, 6.661], [1.65, 6.268, 1.267], [7.264, 4.465, 0.045], [7.352, 7.576, 0.434], [1.237, 9.571, 6.39], [3.573, 4.694, 8.114], [5.873, 6.311, 7.63]], "In": [[4.439, 9.447, 7.391], [9.822, 6.682, 9.076], [5.942, 3.79, 5.596]], "O": [[3.019, 4.162, 9.911], [1.724, 8.23, 7.749], [5.805, 9.554, 5.804], [9.858, 5.269, 7.35], [4.447, 0.534, 3.754], [0.182, 4.428, 4.865], [6.933, 2.834, 7.427], [0.695, 2.413, 0.508], [2.291, 5.858, 4.824], [9.376, 6.558, 4.67], [9.818, 1.884, 3.867], [3.064, 5.154, 1.913], [2.029, 5.368, 7.337], [1.005, 9.758, 1.855], [7.685, 6.929, 2.187], [5.826, 5.248, 1.162], [4.808, 5.146, 6.667], [0.903, 2.903, 8.335], [8.958, 7.818, 7.36], [1.084, 7.866, 5.347], [1.573, 0.214, 9.772], [7.507, 3.952, 4.348], [9.365, 2.744, 6.52], [0.06, 8.311, 10.218], [3.899, 2.905, 7.759], [6.148, 8.083, 8.013], [8.143, 0.201, 5.165], [1.023, 10.258, 4.613], [7.229, 7.546, 5.334], [7.011, 1.045, 3.167], [6.449, 0.624, 0.236], [3.145, 8.354, 3.321], [0.064, 0.277, 7.257], [9.322, 1.152, 9.463], [7.865, 6.196, 9.899], [3.855, 9.099, 9.373], [2.842, 0.078, 6.73], [4.811, 2.59, 1.6], [7.714, 10.444, 7.765], [0.754, 6.957, 2.744], [7.411, 5.426, 7.067], [1.837, 2.514, 5.672], [5.112, 6.182, 3.938], [9.185, 0.722, 1.555], [5.541, 7.893, 0.759], [8.222, 9.099, 0.097], [5.782, 8.606, 3.211], [5.759, 3.514, 9.786], [9.116, 9.211, 3.038], [3.962, 7.692, 6.228], [7.857, 3.144, 1.319], [8.793, 3.766, 9.596], [5.222, 1.777, 5.842], [5.08, 0.743, 8.559], [0.53, 5.451, 10.486], [3.644, 0.09, 1.17], [4.182, 3.573, 4.215], [2.546, 7.484, 0.228], [4.637, 6.03, 9.02], [2.104, 1.826, 2.73]]}}, "structure_relaxed_by_dft": {"cubic_cell_side_angstrom": 10.491, "positions_angstrom": {"Al": [[0.577, 6.173, 4.359], [8.667, 6.417, 6.288], [8.71, 0.491, 3.346], [2.33, 6.914, 6.36], [0.467, 1.18, 8.708], [5.537, 2.424, 8.351]], "Ga": [[1.198, 3.833, 9.911], [9.774, 9.411, 1.167], [1.39, 8.741, 3.463], [4.278, 9.537, 2.637], [4.24, 7.413, 10.083], [3.869, 2.138, 3.129], [8.267, 7.72, 3.727], [1.749, 0.81, 1.13], [4.699, 0.088, 10.191], [5.226, 7.841, 4.88], [6.534, 1.917, 1.618], [3.405, 1.783, 6.357], [6.111, 0.536, 4.751], [1.072, 1.557, 4.257], [3.533, 5.201, 3.725], [7.822, 0.079, 9.571], [9.303, 2.31, 0.474], [9.133, 3.432, 4.642], [5.819, 6.713, 2.349], [4.393, 4.172, 0.626], [8.433, 3.893, 7.778], [7.404, 8.83, 6.832], [1.759, 8.801, 9.557], [8.852, 0.957, 6.664], [0.811, 3.956, 6.635], [1.636, 6.251, 1.267], [7.259, 4.474, 0.042], [7.333, 7.574, 0.42], [1.214, 9.541, 6.38], [3.572, 4.68, 8.104], [5.879, 6.295, 7.65]], "In": [[4.427, 9.431, 7.384], [9.818, 6.687, 9.045], [5.928, 3.788, 5.583]], "O": [[3.008, 4.14, 9.893], [1.698, 8.2, 7.75], [5.794, 9.525, 5.805], [9.854, 5.273, 7.317], [4.437, 0.51, 3.757], [0.198, 4.424, 4.813], [6.958, 2.797, 7.409], [0.698, 2.423, 0.532], [2.288, 5.851, 4.83], [9.358, 6.545, 4.663], [9.792, 1.883, 3.847], [3.055, 5.136, 1.911], [2.019, 5.357, 7.337], [1.013, 9.74, 1.847], [7.691, 6.907, 2.167], [5.815, 5.251, 1.155], [4.805, 5.142, 6.664], [0.9, 2.893, 8.314], [8.948, 7.81, 7.35], [1.069, 7.841, 5.345], [1.567, 0.226, 9.746], [7.486, 3.977, 4.33], [9.377, 2.767, 6.485], [0.061, 8.291, 10.218], [3.913, 2.889, 7.75], [6.143, 8.077, 8.03], [8.128, 0.197, 5.148], [1.024, 10.238, 4.602], [7.216, 7.517, 5.345], [6.997, 1.049, 3.154], [6.439, 0.629, 0.243], [3.159, 8.315, 3.321], [0.046, 0.276, 7.231], [9.315, 1.167, 9.432], [7.843, 6.196, 9.853], [3.83, 9.085, 9.359], [2.826, 0.069, 6.724], [4.792, 2.589, 1.599], [7.696, 10.436, 7.749], [0.742, 6.952, 2.738], [7.404, 5.405, 7.056], [1.831, 2.511, 5.668], [5.119, 6.151, 3.951], [9.168, 0.724, 1.545], [5.524, 7.918, 0.775], [8.208, 9.094, 0.088], [5.801, 8.584, 3.225], [5.767, 3.5, 9.763], [9.101, 9.204, 3.034], [3.944, 7.673, 6.245], [7.851, 3.165, 1.329], [8.802, 3.772, 9.584], [5.227, 1.769, 5.836], [5.089, 0.726, 8.54], [0.512, 5.451, 10.464], [3.631, 0.088, 1.17], [4.172, 3.557, 4.226], [2.542, 7.47, 0.242], [4.638, 6.008, 9.036], [2.098, 1.829, 2.729]]}}, "run_times": ["melt and quench on the learned potential PET-MAD-S 1.6 (with VASP's single points, to correct its pressure), 6 runs (100 atoms): 1,665 to 3,563 s each on 16 vCPUs (AMD EPYC, Intel Xeon).", "r²SCAN+rVV10 relaxation in VASP, 6 runs (100 atoms): 539 to 3,284 s each on 16 vCPUs (AMD EPYC, Intel Xeon).", "r²SCAN response to a field in VASP, 4 runs (100 atoms): 1,036 to 2,867 s each on 16 vCPUs (AMD EPYC, Intel Xeon).", "r²SCAN+rVV10 force constants in VASP, 4 runs (100 atoms): 1,039 to 1,679 s each on 16 vCPUs (Intel Xeon).", "r²SCAN+rVV10 elastic constants in VASP, 6 runs (100 atoms): 1,708 to 2,750 s each on 16 vCPUs (AMD EPYC, Intel Xeon).", "HSE06 levels in VASP, 4 runs (100 atoms): 248 to 501 s each on 16 vCPUs (AMD EPYC).", "r²SCAN optical spectrum in VASP, 4 runs (100 atoms): 1,037 to 1,735 s each on 16 vCPUs (AMD EPYC, Intel Xeon)."]}